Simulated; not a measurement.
{"film": "amorphous In–Mg oxide (In:Mg = 5:1)", "defect": "one added H", "series": "Added H atoms in amorphous In–Mg oxide (In:Mg = 5:1), from site to site", "method": "Plane-wave PAW DFT in our DFT code, at the one k-point (¼, ¼, ¼) and at the film's own fixed lattice. r²SCAN found the structures, with the middle of a smooth cutoff at 330 eV in the searches and then at 540 eV. HSE06, DD-PBE0 and HISS are single points at those structures, at 510 eV. DD-PBE0 has 1/ε∞ = 0.254 of exact exchange, by the film's calculated ε∞, and HISS is a double range-separated hybrid. An even number of electrons was relaxed without spin, and then tested for a lower magnetic state in r²SCAN, but in the hybrids only at saddles with a narrow gap. \"HSE06, relaxed\" is no single point, but has each structure converged again in HSE06. At each charge DFT relaxed starting structures about the site, and for a full shell that stayed there a learned potential proposed more. The lowest form at the site was taken, which needn't be the lowest in the cell. Where hops were searched, it then settled, step by step, into any lower minimum that it reaches with its electrons kept, either over less than 0.2 eV or, if that minimum is no hop away, by a way no higher than its lowest hop. Values are for the settled form unless they say otherwise. H was searched throughout one sphere, of radius 3.5 Å about an O, so its forms lie at different places. At +1 it's a hydroxyl. At −1 it was searched as H⁻ on metal, and separately as a hydroxyl beside two electrons that metals trap within 4.2 Å of the H, and a level takes the lower of those in each method unless it says otherwise. That second search mostly began by drawing two metals together as the O between them made way, or by making room for a lone pair on any Sn, Sb or Ge. It had no learned potential, hops or settling, so how fast its form arises is unknown, and charge 0 wasn't started from it. A formation energy has the Fermi level at the conduction edge, counts O from ½O₂ and H from ½H₂ at rest, and has Kumagai and Oba's correction for a charge's images. A level (q/q′) is the Fermi level at which those charges tie. Levels are counted from the same method's conduction edge in the perfect cell, with its atoms at rest, so a negative one is in the gap and a positive one in the band. That edge is at Γ, from a 2×2×2 mesh. Electrons that spread over more than a quarter of the atoms are the band's, and give no value. Atoms' shares and charges, lengths and harmonic wavenumbers are r²SCAN's. A free energy adds the ideal gas and three modes for each atom that comes or goes, and no other change in the film's vibrations or edges. To see whether the glass itself had relaxed, each full shell's form was undone, with any missing O put back in the best of up to 25 holes. A form one hop away wasn't, and may include such a gain. It's the end of one of the lowest few hops, and others may end lower. A metal counts as bonded to O and to H within 2.65 and 2.45 Å for In and 2.65 and 2.45 Å for Mg. A bond to O is broken or made if it passes that by 0.15 Å on both sides. Coordinates are in Å from the O, the vacant site, the H or the middle of two H.", "film's_making": "The film is modelled by 6 cubic and periodic cells of 145 atoms, with no surface and no hydrogen of their own. They're fully oxidised (In at +3, Mg at +2), so no cation dopes them, and they have no carriers. A learned potential cooled each from a melt, at 30 K/ps from 1,900 to 700 K, at no pressure. Its cations began mixed at random, and cells so small can't show whether they would separate. 2 more of this film's cells were dropped for beginning to crystallise. r²SCAN relaxed the cells to zero pressure, though a cube keeps a shear stress, mostly of 1 to 2 GPa, and aged them: it put a vacancy (neutral, and +2) or a proton at each O, or a hydride beside each metal atom, relaxed, undid that and relaxed again, and kept forms that were over 0.04 eV lower with no O–O or metal–metal bond. A wider search can still find lower ones. A sputtered or ALD film isn't made so, and its structure may differ.", "known_errors": "A random sample of defects was repeated, across some tens of amorphous oxides of In or Sn with various other cations. At the same structures, 34 r²SCAN levels differed in VASP by 0.03 eV, and 70 formation energies by 0.05 (root mean squares; 2 and 4% of the gap). From each method's conduction edge, 136 levels lay on average 0.53 eV higher in r²SCAN than in the RPA with G₀W₀'s edge, and 0.38 higher in HSE06 (20 and 14% of G₀W₀'s gap). DD-PBE0's and HISS's differed from the RPA's by 2 and 4% of it (root mean squares), though their gaps are 19 and 23% wider. None of those was a one-electron level, or that of a hydroxyl's own search. At 16 sites in ten oxides with other cations than In, Ga and Zn, about 50% more starts were added to r²SCAN's search for a hydroxyl at −1. Fourteen kept their energy within 0.05 eV. One came out 0.09 eV higher, and one 0.74 lower, which lowers its level by about a third of r²SCAN's gap. The following tests are of the same methods in amorphous In–Ga–Zn oxides. At 34 sites r²SCAN's search was repeated with twice the effort and another seed. Of their 60 forms, 49 kept their energy within 0.05 eV. Seven came out lower, by up to 0.4 eV (about 30% of r²SCAN's gap), and four higher, by up to 0.75. Forms in five compositions were relaxed again in cells eight times as large, in r²SCAN at the lower cutoff and with no new search. Some bare vacancies then gave their electrons to the band, and fell by 0.4 to 1.5 eV (30% of r²SCAN's gap or more), so the small cell can hold forms that a film wouldn't. They were all three neutral ones whose filled level lay within 0.3 eV of the conduction edge, three of 13 from there to 0.7, and seven of nine at +1 within 0.6, but none of 13 deeper forms. With electrons kept at the defect, 39 levels moved by 0.05 eV (root mean square; 4% of that gap), and 81 formation energies by 0.06, but 20 others, in which more than five atoms move over 0.5 Å, by 0.18 (15%). Those tests were made before the hydroxyl was searched at −1. With about twice the starts its energy stayed within 0.05 eV at 17 of 24 sites, fell at six, by up to 0.3 eV (about 25% of r²SCAN's gap), and rose at one, by 0.4. A site then also starts from the whole cell's other minima, which lowered about one in eight, by a median of 0.3 eV and up to 1.2. Others may be missed by as much. In cells eight times as large, 20 forms with two electrons trapped beside one H were relaxed again too. Five of the nine whose filled level lay over r²SCAN's conduction edge or within 0.3 eV of it gave them to the band, but none of 11 deeper ones. With their electrons kept, their levels moved by 0.05 eV (root mean square; 3% of r²SCAN's gap). With the hydroxyl, 13 r²SCAN levels differed in VASP by 0.02 eV (2% of the gap), and 11 lay on average 0.57 eV over the RPA's, HSE06's 0.36 over, DD-PBE0's 0.04 under and HISS's 0.06 over (19, 12, 1 and 2% of G₀W₀'s gap). The correction for images puts its whole charge at the H, which by a model of two point charges lowers its level by about 0.02 eV.", "lab_check": "Nothing that this method gives for defects in this film has been checked against measurements. Against six measured amorphous oxides with Sn or Mg, HSE06's gaps were on average 31% too narrow, and HISS's and DD-PBE0's 12 and 15% off (root mean squares). What follows is of the same method in oxides of In, Ga and Zn alone. We found no measured thermodynamic level or formation energy of this defect in an amorphous film, so those and their trends with composition are unchecked. r²SCAN and HSE06 make H a shallow donor in crystalline ZnO, In₂O₃ and β-Ga₂O₃, as H or muonium is observed to be, while DD-PBE0 and HISS put its (+1/−1) level 0.3 eV under β-Ga₂O₃'s conduction edge. In dense amorphous InGaZnO₄ each method makes the lowest H⁺ stabler than the lowest H⁻ up to the conduction edge, in all eight cells, and in HSE06 no neutral atom was stable at any of 58 sites, as measured carriers and muons imply. A hydroxyl beside two trapped electrons, which was searched after that check, is stabler than the cell's lowest H⁺ at the edge in one of them in DD-PBE0 and HISS, and in none in r²SCAN or HSE06. With no bar set, H⁻'s filled level there (at the 50 or so sites where it stood out from the valence band) was on average 27% shallower in HSE06 than a measured state that grows with H but may be OH's, and 3 to 6% deeper in HISS and DD-PBE0. Five of hydrogen's harmonic wavenumbers in crystalline ZnO and In₂O₃ were 5.3% from measured ones in r²SCAN (root mean square, with the stretches' anharmonicity taken out), which just misses our bar of 5%. HSE06's gap of amorphous InGaZnO₄ is 21% under measured ones, and DD-PBE0's and HISS's are 8 to 9% over.", "cell": {"atoms": "In50 Mg10 O85", "side_Å": 12.37, "film's_density_g/cm³": 6.47}, "site": "cell 2, site 90, an O that was chosen at random, apart from its cell's others", "cell's_gap_eV": {"r²SCAN": 1.14, "HSE06": 2.05, "DD-PBE0": 2.78, "HISS": 2.94, "HSE06, relaxed": 2.12}, "calculated_static_permittivity_in_the_correction": 14.6, "charges": [{"charge": "+1", "starting_structures": "55, of which 18 went to another place or bonding", "hydrogen_is": "a hydroxyl", "hydrogen": [{"nearest_O_Å": 1.0, "next_O_Å": 1.63, "between_those_O_Å": 2.61, "nearest_O's_metals": "In at 2.14 Å (6 O), In at 2.20 Å (6 O)", "Bader_charge_e": 0.61}], "from_the_chosen_site_Å": 4.17, "film's_change": {"furthest_move": "Mg by 0.72 Å", "move_over_0.5_Å": "1 Mg and 1 O", "bonds_made": "1 Mg–O"}, "atoms_within_3.5_Å_xyz": "H 0.00 0.00 0.00; O -0.19 0.82 0.53; O 0.60 -1.37 -0.64; Mg 2.19 0.90 -0.85; In 0.84 0.26 2.39; In -2.10 1.57 -0.08; In -1.24 -1.74 -1.66; O -1.81 0.33 -2.01; In 0.34 -2.64 1.09; O 1.31 0.30 -2.67; O 2.50 1.25 1.16; O -0.79 -1.36 2.62; O 1.93 -1.59 1.99; O -3.32 -0.24 0.22; O -1.43 -3.04 0.01; In 1.85 -1.82 -2.31", "H's_wavenumbers_cm⁻¹": [3005, 1174, 974], "formation_energy_eV": {"r²SCAN": -1.36, "HSE06": -1.36, "DD-PBE0": -1.04, "HISS": -1.11, "HSE06, relaxed": -1.32}, "of_which_the_images'_correction_in_r²SCAN_eV": 0.07, "a_lower_form_one_hop_away": {"hop": "the proton moves to another O", "barrier_in_r²SCAN_eV": 0.54, "formation_energy_eV": {"r²SCAN": -1.45, "HSE06": -1.42, "DD-PBE0": -1.11, "HISS": -1.19, "HSE06, relaxed": -1.39}}, "to_add_for_a_free_energy_eV": {"for its H, against 0.05 bar of H₂": {"100 °C": 0.44}}}, {"charge": "0", "searched_without": "any start from the hydroxyl beside trapped electrons, which with one electron may be a form too, and the lowest", "starting_structures": "2, of which 2 gave electrons to the conduction band", "no_form": "r²SCAN found none here, and the hybrids weren't tried."}, {"charge": "−1", "searched_as": "H⁻ on metal", "starting_structures": "45, of which 7 went to another place or bonding and 10 gave electrons to the conduction band", "hydrogen_is": "H on metal", "hydrogen": [{"nearest_O_Å": 2.322, "its_metals": "In at 1.79 Å (5 O)", "Bader_charge_e": -0.43}], "from_the_chosen_site_Å": 2.18, "film's_change": {"furthest_move": "O by 0.21 Å"}, "atoms_within_3.5_Å_xyz": "H 0.00 0.00 0.00; In -0.13 -1.40 1.11; O 0.32 2.24 -0.53; O -0.52 -0.97 -2.24; In 1.08 1.77 1.44; O 1.22 -0.11 2.28; In 0.78 0.89 -2.35; O -2.25 -1.38 0.83; In -2.46 -0.68 -1.19; O 2.12 -2.11 0.25; O -2.73 1.38 -0.84; O 2.73 0.47 -1.75; In -1.70 3.00 -0.03; O -0.40 -3.44 0.28; O -0.92 2.70 1.99", "H's_wavenumbers_cm⁻¹": [1585, 753, 512], "highest_filled_Kohn–Sham_level_with_over_8%_on_H,_where_near_or_over_the_valence_edge_eV": {"r²SCAN": -0.7, "HSE06": -1.44, "DD-PBE0": -2.15, "HISS": -2.19, "HSE06, relaxed": -1.49}, "formation_energy_eV": {"r²SCAN": 1.49, "HSE06": 1.39, "DD-PBE0": 1.06, "HISS": 1.01, "HSE06, relaxed": 1.35}, "of_which_the_images'_correction_in_r²SCAN_eV": 0.11, "to_add_for_a_free_energy_eV": {"for its H, against 0.05 bar of H₂": {"100 °C": 0.29, "250 °C": 0.41}}}, {"charge": "−1", "searched_as": "a hydroxyl beside two trapped electrons", "starting_structures": "90, of which 65 gave electrons to the conduction band, 7 went to another place or bonding and 7 trapped their charge elsewhere in the film", "hydrogen_is": "a hydroxyl", "hydrogen": [{"nearest_O_Å": 0.965, "next_O_Å": 2.5, "between_those_O_Å": 2.92, "nearest_O's_metals": "In at 2.15 Å (6 O), Mg at 2.39 Å (7 O), In at 2.47 Å (6 O)", "Bader_charge_e": 0.54}], "trapped_electrons": {"of_the_highest_filled_level": "In with 4 O has 20% (and gains 0.67 e), In with 5 O has 13% (and gains 0.38 e)", "closest_of_those_metals": "In–In at 2.91 Å, against 4.65 in the perfect film"}, "from_the_chosen_site_Å": 3.21, "film's_change": {"furthest_move": "In by 1.62 Å", "move_over_0.5_Å": "3 In, 2 Mg and 4 O", "bonds_broken": "6 In–O and 1 Mg–O", "bonds_made": "5 In–O and 3 Mg–O"}, "atoms_within_3.5_Å_xyz": "H 0.00 0.00 0.00; O 0.05 0.54 -0.80; O 0.70 1.50 1.88; In -2.00 0.87 -1.38; In 1.61 2.27 0.04; Mg 2.05 -0.18 -1.89; O 2.76 0.47 -0.04; O 0.82 -2.08 -1.78; In 2.21 -0.24 1.97; O -0.80 -2.38 1.66; In 0.38 -3.03 0.03; O -2.37 1.92 0.62; O 2.09 -2.21 1.03; O -3.18 -1.01 -0.97", "H's_wavenumbers_cm⁻¹": [3753, 892, 442], "trapped_electrons'_Kohn–Sham_level_eV": {"r²SCAN": 0.08, "HSE06": -0.34, "DD-PBE0": -1.0, "HISS": -0.75}, "formation_energy_eV": {"r²SCAN": 1.19, "HSE06": 1.01, "DD-PBE0": 0.7, "HISS": 0.83}, "of_which_the_images'_correction_in_r²SCAN_eV": 0.09, "relaxed_at_+1,_in_r²SCAN_at_the_lower_cutoff": {"over_the_form_given_at_+1_eV": 0.12, "film's_furthest_atom_from_its_first_place_Å": 0.96}}], "level_(+1/−1)_from_the_conduction_edge_eV": {"r²SCAN": 1.28, "HSE06": 1.18, "DD-PBE0": 0.87, "HISS": 0.97}, "that_level_with_each_form_at_−1_eV": {"searched as H⁻ on metal": {"r²SCAN": 1.43, "HSE06": 1.37, "DD-PBE0": 1.05, "HISS": 1.06, "HSE06, relaxed": 1.33}, "searched as a hydroxyl beside two trapped electrons": {"r²SCAN": 1.28, "HSE06": 1.18, "DD-PBE0": 0.87, "HISS": 0.97}}, "that_level_with_the_lower_forms_one_hop_away_eV": {"r²SCAN": 1.32, "HSE06": 1.21, "DD-PBE0": 0.91, "HISS": 1.01}, "stable_charge_at_the_conduction_edge,_before_any_hop": {"r²SCAN": "+1", "HSE06": "+1", "DD-PBE0": "+1", "HISS": "+1"}, "those_methods_agree_on_it": true, "notes": ["At charge +1, it settled outside the places or the bonding that were searched, and the values are for where it went.", "In the second form at −1, in r²SCAN, the highest filled level lies over the conduction edge or within 0.3 eV of it, so in a larger cell the band may take its electrons.", "In the second form at −1, relaxing in HSE06 led to another structure, with a move of 0.6 Å, so that has no value.", "In the second form at −1, the film doesn't go back once the defect is undone, but in r²SCAN stays 0.20 eV over where it began."], "note_on_the_runs": "A run of rough relaxations has up to four, with the time of all and the steps of the longest.", "run_times": ["rough r²SCAN relaxations of a search, in our DFT code, 58 runs (145 to 146 atoms): 53 to 1,804 s each on 4 vCPUs (AMD EPYC, Intel Xeon).", "relaxations with a learned potential, and not DFT, 2 runs (146 atoms): 6 s each on one shared H100.", "r²SCAN relaxation and single point, in our DFT code, 5 runs (145 to 146 atoms): 168 to 550 s each on 8 vCPUs (AMD EPYC, Intel Xeon).", "single points in HSE06, DD-PBE0, HISS, with the search for lower states, in our DFT code, 4 runs (145 to 146 atoms): 40 to 80 s each on one H100.", "HSE06 relaxation and single point, in our DFT code, 4 runs (145 to 146 atoms): 22 to 27 s each on one H100.", "r²SCAN force constants by finite differences, in our DFT code, 3 runs (146 atoms): 265 to 407 s each on 8 vCPUs (AMD EPYC, Intel Xeon).", "the molecule H₂ in each method, in our DFT code (2 atoms): 42 s on one H200.", "single points in r²SCAN, HSE06, DD-PBE0, HISS, with the search for lower states, in our DFT code (145 atoms): 117 s on one H100.", "single points in HSE06, with the search for lower states, in our DFT code (145 atoms): 35 s on one H100."]}